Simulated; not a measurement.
{"formula": "GdZnTl", "space_group": "P6_3/mmc", "property": "optical response and colour of a metal", "method": {"name": "r²SCAN", "program": "dft", "known_error": "In our tests on 21 metals, its reflectance near 633 nm missed the measured one by 4 percentage points in the median, but by 19 to 28 in copper, TiN and AuAl₂, and in an earlier test by 38 in VN."}, "notes": ["The spectrum is that of independent particles, without local fields or spin–orbit coupling. The free electrons' damping isn't calculated, but taken as 0.1 eV. The transitions between bands are smeared by 0.1 eV, and their lifetimes, which would smooth peaks and dips, are left out.", "A reflectance is a flat surface's at normal incidence, and the colour is that of its mirror reflection in daylight. They and ε are means over polarisations. The film is free-standing and has that mean ε, and the sunlight is AM1.5G. The sphere is far smaller than the wavelength, and a value for a range is a mean over photon energy.", "These are the figures of the magnetic order that is given, and can change much with that order. The plasma energy and colour can be far off if the moments are false. r²SCAN misplaces the f levels of Gd, so the transitions from or to them are unreliable.", "The lowest plasmon is taken as the first energy at which ε₁ rises through zero with an ε₂ under 2, or under 5 if that zero is sharp. The strongest peak of energy loss can lie far higher. Over 8 eV ε₁ often grazes zero, so the plasmon can be many eV wide, and another zero could have counted. Its energy hasn't been tested against measurement.", "The remaining notes are on the crystal's structure and ground state.", "A real form can lie above another if it is made at high pressure or temperature. DFT can also misrank two forms, as r²SCAN puts rutile above anatase, and hcp Co above bcc.", "r²SCAN can choose the wrong magnetic order in a metal."], "caution": "The crystal's structure or ground state is in some doubt; see the notes after the results.", "structure": {"cell": {"a": 4.704, "c": 7.272}, "sites": [["Gd", "2a", 0, 0, 0], ["Zn", "2c", "1/3", "2/3", 0.25], ["Tl", "2d", "1/3", "2/3", 0.75]], "relaxed_in": "r²SCAN", "starting_structure": "a calculated one from the Materials Project"}, "values": {"unscreened_plasma_energy_of_free_electrons_eV": 4.04, "least_unscreened_plasma_energy_over_polarisations_eV": 3.47, "polarisation_of_plasmon_and_onset": "along c", "lowest_plasmon_eV": 11.88, "interband_onset_eV": null, "reflectance_percent": {"450 nm": 49, "550 nm": 53, "633 nm": 55, "650 nm": 55}, "permittivity_at_633_nm": {"ε1": 0.37, "ε2": 23}, "interband_ε2": {"0.5 eV": 31, "0.75 eV": 23, "1 eV": 23, "1.25 eV": 28, "1.5 eV": 25, "2 eV": 22, "3 eV": 14, "5 eV": 8.9}, "colour_CIELAB": {"L*": 78, "a*": 0, "b*": 4, "C*": 4}, "sunlight_absorbed_by_an_opaque_piece_percent": 45, "daylight_through_a_10_nm_film_percent": 23, "width_of_hyperbolic_range_eV": 0.0, "absorption_of_a_small_sphere_in_water_um2_per_um3": {"400 to 700 nm": 15, "700 to 1350 nm": 5.0}, "mean_interband_ε2_from_800_to_2500_nm": 26}, "ground_state": {"method": "r²SCAN", "program": "dft", "energy_above_hull_meV_per_atom": 40, "magnetic_order": "ferromagnetic", "kind_of_order_is_decided_in_this_method": false}, "notes_on_the_results": {"notes": ["The free electrons' plasma energy is 4.04 eV (3.5 across c and 5.0 along c). The plasmon is given for light polarised along c, where the crystal conducts best. That polarisation's ε₁ first rises through zero at 1.93 eV, but with an ε₂ of 17 that is too damped to count as a plasmon. The lowest zero that is sharp, or has little loss, is the plasmon at 11.88 eV.", "Up to 8 eV, the mean ε₂ of the transitions between bands has local peaks of 31 at 0.6 eV and 27 at 1.3 eV. For light polarised along c, the ε₂ of the transitions between bands is already over 1 at 0.3 eV, the lowest energy that is looked at, so no onset is given. A clear window, in which it stays under 1 just above the plasmon, is looked for only where the plasmon lies under 5 eV.", "At 633 nm, depending on the polarisation, it reflects 58% across c and 51% along c, a contrast of 7 points.", "The absorption of a small sphere of it in water has no strong, clear peak between 0.5 and 5 eV, but rises to 58 μm² per μm³ by 5 eV. The sphere's plasmon needs ε₁ near −3.5 and a small ε₂.", "From 0.62 eV to 1.92 eV, ε₁ is negative for one polarisation and positive for another, and that is the widest of several such stretches. But to count as hyperbolic it has to be larger in size than ε₂ in both, and no such range is 0.05 eV wide. Within that stretch it comes nearest at 0.85 eV, where ε is 16 + 20i across c and −27 + 34i along c.", "The remaining notes are on the crystal's structure and ground state.", "The crystal lies 40 meV per atom above another structure of this formula, one from OQMD in space group P6_3mc.", "The magnetic order is undecided, since the lowest states are too close to rank with confidence."]}, "run_times": {"this_property": ["r²SCAN single point with independent-particle optics (6 atoms, 756 k-points, 64 empty bands, spin-polarised): 19 min on 4 vCPUs (AMD EPYC)."]}}